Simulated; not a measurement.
{"formula": "Ni2P2O7", "space_group": "C2/m", "property": "magnetic ground state among collinear orders", "method": {"name": "r²SCAN+U (U = 2.4 eV on Ni)", "program": "dft", "known_error": "On oxides and halides with a U in our tests, it told rightly whether a magnet has a net moment or is an antiferromagnet in 158 of 184, missed measured ordered moments by 0.3 μB on average, and gave an order to 10 of 11 that really have none. Its competing phases and elements may have used one too. Put on one zero, their energies agreed within 0.13 meV per atom in nine of ten, but about one magnetic run in fifty ended in another state."}, "notes": ["The moments are spins alone, and a site's is that within a sphere whose radius is about 0.4 of its atom's shortest bond.", "A label such as O2 counts that element's sites, in the structure's order.", "A real form can lie above another if it is made at high pressure or temperature. DFT can also misrank two forms, as r²SCAN puts rutile above anatase, and hcp Co above bcc.", "In our tests on oxides of divalent Mn or Ni, the gap in r²SCAN with a U was mostly too narrow, by up to 1.8 eV."], "caution": "Some of these results are doubtful; see the notes after them.", "structure": {"cell": {"a": 6.434, "b": 8.254, "c": 4.472, "beta": 102.87}, "sites": [["Ni", "4g", 0, 0.3135, 0], ["P", "4i", 0.2206, 0, 0.4079], ["O", "2c", 0, 0, 0.5], ["O", "4i", 0.3796, 0, 0.7171], ["O", "8j", 0.2298, 0.154, 0.2234]], "relaxed_in": "r²SCAN+U (U = 2.4 eV on Ni)", "starting_structure": "a calculated one from the Materials Project"}, "values": {"magnetic_order": "antiferromagnetic", "kind_of_order_is_decided_in_this_method": true, "net_moment_μB_per_formula_unit": 0.0, "site_moments_μB": {"Ni": [1.74, -1.74], "O2": [0.05, -0.05]}, "list_of_orders": [{"order": "the ground state's order (spins opposed in none of the Ni–Ni pairs at 3.08 Å, all at 3.38 Å and none at 4.47 Å)", "energy_meV_per_magnetic_atom": -4.0}, {"order": "spins opposed in all of the Ni–Ni pairs at 3.08 Å, all at 3.38 Å and all at 4.47 Å", "energy_meV_per_magnetic_atom": -3.8}, {"order": "spins opposed in none of the Ni–Ni pairs at 3.08 Å, half at 3.38 Å and none at 4.47 Å", "energy_meV_per_magnetic_atom": -3.0}, {"order": "spins opposed in none of the Ni–Ni pairs at 3.08 Å, all at 3.38 Å and all at 4.47 Å", "energy_meV_per_magnetic_atom": -2.8}, {"order": "parallel spins", "energy_meV_per_magnetic_atom": 0}]}, "ground_state": {"method": "r²SCAN+U", "program": "dft", "energy_above_hull_meV_per_atom": 10}, "notes_on_the_results": {"notes": ["By their coarse meshes of k-points, the list's energies can be several meV off.", "The crystal lies 10 meV per atom above another structure of this formula, a measured one (COD 1007247) in space group P2_1/c.", "Spins are parallel out to 3.08 Å, and opposed in all of the Ni–Ni pairs at 3.38 Å and in none at 4.47 Å. The spins form alternating (100) layers, 3.1 Å apart.", "This is the lowest state found from 13 collinear starts. The list's distances and energies, per Ni, are from rougher runs with fewer k-points, on the structure relaxed from parallel spins. With the full k-points, and relaxed only where that promised a gain, this state lies 4.0 meV per Ni below parallel spins. Relaxing this order promised next to no gain, so its structure is the one to which the parallel start relaxed. The list leaves out further states, from −2.7 up."]}}